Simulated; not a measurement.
{"formula": "NbPdTe2", "space_group": "P2_1/c", "property": "band gap", "method": {"name": "HSE06, without phonons or spin–orbit coupling, but for the values that name the coupling", "program": "dft", "known_error": "In our tests HSE06 closed several narrow gaps, of up to 0.3 eV, and an optical one of 0.75 eV. A zero can also be false where the real crystal has a lower symmetry."}, "notes": ["The calculation keeps the crystal's symmetry, so it could miss a gap that needs orbitals or charges to order, or atoms to pair."], "structure": {"cell": {"a": 8.364, "b": 6.389, "c": 8.36, "beta": 118.51}, "sites": [["Pd", "4e", 0.1292, 0.1443, 0.0591], ["Nb", "4e", 0.0224, 0.5199, 0.8093], ["Te", "4e", 0.2238, 0.7311, 0.1398], ["Te", "4e", 0.326, 0.2406, 0.4071]], "relaxed_in": "r²SCAN+rVV10", "starting_structure": "a calculated one from the Alexandria database"}, "values": {"band_gap_eV": 0.0, "band_gap_with_spin_orbit_eV": 0.0}, "ground_state": {"method": "r²SCAN+rVV10", "program": "dft", "energy_above_hull_meV_per_atom": 26, "band_gap_eV": 0.0, "band_gap_with_spin_orbit_eV": 0.0, "magnetic_order": "none"}, "notes_on_the_results": {"notes": ["When HSE06 is made self-consistent with spin–orbit coupling, there is still no gap."]}, "run_times": {"this_property": ["HSE06 single point with band energies (16 atoms, 60 k-points, bands at 12 k-points): 58 s on 32 vCPUs (AMD EPYC).", "HSE06 single point (16 atoms, 60 k-points): 37 s on 32 vCPUs (Intel Xeon).", "r²SCAN+SOC single point with band energies (16 atoms, 72 k-points, with a search for the band edges over many further k-points): 63 s on 16 vCPUs (Intel Xeon).", "HSE06+SOC single point with band energies (16 atoms, 60 k-points, bands at 4 k-points): 63 min on 8 vCPUs (Intel Xeon).", "r²SCAN single point (16 atoms, 24 k-points): 24 s on 4 vCPUs (Intel Xeon).", "r²SCAN single point (16 atoms, 240 k-points): 32 s on 16 vCPUs (Intel Xeon).", "r²SCAN single point with band energies (16 atoms, 120 k-points, bands at 191 k-points): 83 s on 16 vCPUs (Intel Xeon).", "Together these used 10 vCPU-hours."]}}